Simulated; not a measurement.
{"formula": "SrBiO(BO3)", "space_group": "C2/m", "property": "Bader charges", "method": {"name": "r²SCAN, with Bader's analysis of the density", "program": "our DFT code", "known_error": "In our tests on over 100 crystals, our DFT code's and VASP's mean charges of an element differed by 0.01 e in the median, and by about 0.3 e at most, in perchlorates, where our DFT code's match a calculation with all the electrons."}, "notes": ["Sites are numbered by element in the order of the structure's list, and are given only where an element's atoms differ by 0.05 e or more.", "A Bader charge is not an oxidation state: in a salt it's usually smaller, and in an alloy it also counts how the atoms share the space.", "Our own script averages the atoms' charges, and gives any maximum of the density on a bond between two like atoms of a non-metal or metalloid to those atoms.", "The values leave out spin–orbit coupling.", "The remaining notes are on the crystal's structure and ground state.", "With spin–orbit coupling a gap in r²SCAN is usually too narrow, so it needn't be nearer the real one than the gap without."], "structure": {"cell": {"a": 12.425, "b": 5.104, "c": 6.353, "beta": 102.28}, "sites": [["Sr", "4i", 0.1778, 0, 0.213], ["Bi", "4i", 0.4547, 0, 0.2378], ["B", "4i", 0.1146, 0, 0.6701], ["O", "4i", 0.0452, 0, 0.8139], ["O", "4i", 0.3381, 0, 0.9602], ["O", "8j", 0.1454, 0.234, 0.5947]], "relaxed_in": "r²SCAN", "starting_structure": "a calculated one from the Open Quantum Materials Database"}, "values": {"mean_charges_e": {"Sr": 1.68, "Bi": 1.79, "B": 2.4, "O": -1.47}, "charges_of_unlike_sites_e": {"O1": -1.56, "O2": -1.29, "O3": -1.51}, "mean_basin_volumes_Å3": {"Sr": 17.1, "Bi": 18.9, "B": 1.5, "O": 15.2}}, "ground_state": {"method": "r²SCAN", "program": "our DFT code", "energy_above_hull_meV_per_atom": 51, "magnetic_order": "none"}, "notes_on_the_results": {"notes": ["The remaining notes are on the crystal's structure and ground state.", "The crystal lies 51 meV per atom above another structure of this formula, one built by analogy with a form of PbBiBO₄, in space group P2_1/c.", "Without spin–orbit coupling, a wide gap in r²SCAN of an oxide of Bi is typically within about 10% of the measured edge of absorption."]}, "run_times": {"this_property": ["Our DFT code, r²SCAN single point with Bader charges (14 atoms, 192 k-points): 22 s on 4 vCPUs (AMD EPYC)."]}}